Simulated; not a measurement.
{"subject": "Diffusion of N as an interstitial, or on a site beside an interstitial Si atom, at charge 0, along the Σ3 (112)[1-10] symmetric tilt boundary of Si (diamond)", "series": ["Interstitials diffusing along the Σ3 (112)[1-10] symmetric tilt boundary of Si (diamond), in which the moving element or its charge changes", "Diffusion of N as an interstitial, or on a site beside an interstitial Si atom, at charge 0, along grain boundaries of Si (diamond), in which the boundary changes"], "method": "Plane-wave PAW r²SCAN, at a cutoff of 510 eV, with no spin–orbit coupling, zero-point energy, tunnelling or entropy. The periodic cell has 224 sites and one defect, 10.2 Å from its images. Its size is fixed, as are the atoms at its second boundary, 15.9 Å away. The perfect crystal's cell has 216 sites, and meshes that are about as dense. A learned potential proposed the defect's forms and the hops between them, some of several atoms at once, within about 4.5 Å of the boundary. An optimiser of ours then relaxed on r²SCAN's forces the forms that might be lowest, and the forms and saddles of the lowest routes, aiming at 0.03 eV/Å, on 3 k-points and with a Gaussian smearing of 0.01 eV. It passed by those of the host's hops that the potential, corrected by the case's DFT results, put about 0.3 eV or more under their route's top. Hops in which atoms pass from site to site in a ring round the cell were left out. Each relaxed hop was traced from end to end, in steps that move no atom by more than about 0.7 Å, so a short one may have no points but its ends and its top. No frequencies were calculated. Each energy is a single point on 3 k-points, with a search for lower electronic states, extrapolated from a smearing of 0.01 eV. In the hybrids that search is the program's lighter one. The other methods are such single points on r²SCAN's deciding structures, on 3 k-points, scaled to their own volume of Si: HSE06 (480 eV, lengths × 0.999), DD-PBE0 (480 eV, lengths × 1.0024) and PBEsol (480 eV, lengths × 0.9978). Lengths, charges and moments are r²SCAN's. DD-PBE0 is a dielectric-dependent hybrid, whose share of exact exchange, 0.085, is one over r²SCAN's electronic permittivity of the host. Levels are means over the k-points, counted from the perfect crystal's valence edge. One with little share near the defect is the host's. A route is a chain of hops that carries N on without end, at least partly along the named direction, and its migration barrier is its highest point over that defect's lowest form. A guest and its vacancy or extra atom travel together, within about half the cell's width, so routes on which they part are left out. Each migration barrier counts from the lowest state in its own cell, so where the boundary binds the mover it can have a higher one than the crystal and still carry more.", "known_errors": "In random cases with a gap, a second search, twice as hard and on another potential, changed the easiest direction's value by 0.14 eV on average (10% of the mean value), and by over 0.1 eV in 2 of 12, and the other direction's by 0.05 eV on average (3% of the mean value), and by over 0.1 eV in 1 of 10. In tests, mostly of metals' grain boundaries, a new search in a cell of about twice the area changed the easiest direction's value by 0.15 eV on average (8% of the mean value), and by over 0.1 eV in 7 of 12, and the other direction's by 0.13 eV on average (6% of the mean value), and by over 0.1 eV in 3 of 11. One ordered boundary or interface at 0 K isn't a real one, which is more disordered and has many routes.", "lab_check": "Too few measurements could be compared to pass or fail our migration barriers in semiconductors. The mean error of r²SCAN was 1.39 eV for 5 activation energies of guests in polycrystalline Si, two of them of one guest (51% of their size, with 4 of ours too low). A dopant's measured one includes the cost of forming the defect that carries it, which a migration barrier doesn't. Counted instead from the dopant on its site, as we did only afterwards, As's two values are 30 and 33% too low.", "clean_boundary": {"method": "r²SCAN", "crystal": "diamond", "sigma": 3, "disorientation_deg": 60.0, "energy_J_m2": 0.426, "excess_volume_A": 0.39, "work_of_separation_J_m2": 2.94, "roomiest_hole_radius_A": 3.09, "roomiest_hole_radius_in_the_bulk_A": 2.36, "repeat_in_coincidence_cells": 2, "found_by": "A search of 14,208 trials on interatomic potentials, ranked by the learned PET-MAD, varied the grains' slide, the boundary's number of atoms and its repeat, at the crystal's composition. r²SCAN relaxed the lowest candidates, and this is the lowest of those that ended soundly, or the simplest that ties with it.", "potential's_drop_across_each_grain_of_this_cell_V": 0.13}, "gap_of_the_perfect_crystal_eV": {"r²SCAN": 0.77, "HSE06": 1.14, "DD-PBE0": 0.99, "PBEsol": 0.47}, "in_the_perfect_crystal": [{"defect": "N as an interstitial, or on a site beside an interstitial Si atom", "searched": {"PET-MAD": {"starts": 106, "forms": 9, "paths": 153}, "r²SCAN": {"forms": 3, "paths": 7, "further_tops_looked_at": 8}}, "forms": [{"form": "A", "N": {"neighbours_A": {"Si": [1.73, 1.76, 1.78]}, "next_atom_beyond_those_A": 3.26, "Voronoi_volume_A3": 14.8, "from_the_nearest_Si_site_A": 1.05, "moment_muB": 0.04}, "host_atoms_well_off_their_sites": 1, "levels": {"r²SCAN": {"highest_filled": {"eV": 0.23, "share_near_the_defect": 0.35}, "lowest_empty": {"eV": 0.86, "share_near_the_defect": 0.18}, "cell_moment_muB": 1.0}, "HSE06": {"highest_filled": {"eV": 0.34, "share_near_the_defect": 0.37}, "lowest_empty": {"eV": 1.21, "share_near_the_defect": 0.19}, "cell_moment_muB": 1.0}}, "over_the_lowest_form_eV": {"r²SCAN": 0.0}}, {"form": "B", "N": {"neighbours_A": {"Si": [1.65, 1.66]}, "next_atom_beyond_those_A": 2.88, "Voronoi_volume_A3": 18.3, "from_the_nearest_Si_site_A": 1.24, "Bader_charge_e": -1.98, "moment_muB": 0.39}, "levels": {"r²SCAN": {"highest_filled": {"eV": -0.15, "share_near_the_defect": 0.03}, "lowest_empty": {"eV": 0.13, "share_near_the_defect": 0.55}, "cell_moment_muB": 1.0}}, "over_the_lowest_form_eV": {"r²SCAN": 0.42}}], "main_hops": [{"hop": 1, "between_forms": ["A", "B"], "atoms_that_move_A": [["N", 0.71]], "N_at_the_top": {"neighbours_A": {"Si": [1.66, 1.69]}, "next_atom_beyond_those_A": 2.41, "Voronoi_volume_A3": 16.7, "moment_muB": 0.25}, "levels": {"r²SCAN": {"highest_filled": {"eV": -0.14, "share_near_the_defect": 0.09}, "lowest_empty": {"eV": 0.23, "share_near_the_defect": 0.53}, "cell_moment_muB": 1.0}, "HSE06": {"highest_filled": {"eV": -0.14, "share_near_the_defect": 0.07}, "lowest_empty": {"eV": 0.61, "share_near_the_defect": 0.55}, "cell_moment_muB": 1.0}}, "top_over_its_two_ends_eV": {"r²SCAN": [0.55, 0.13]}, "top_over_the_lowest_form_eV": {"r²SCAN": 0.55}}], "lowest_route_in_any_direction": {"hops_in_a_repeat": 18, "repeat_A": 3.85, "highest_hop": 1, "migration_barrier_eV": {"r²SCAN": 0.55, "HSE06": 0.63, "DD-PBE0": 0.55, "PBEsol": 0.6}}}], "at_the_boundary": [{"defect": "N as an interstitial, or on a site beside an interstitial Si atom", "searched": {"PET-MAD": {"starts": 340, "forms": 249, "paths": 481}, "r²SCAN": {"forms": 36, "paths": 32, "further_tops_looked_at": 29}}, "forms": [{"form": "A", "N": {"height_A": 2.36, "neighbours_A": {"Si": [1.74, 1.78, 1.78]}, "next_atom_beyond_those_A": 3.34, "Voronoi_volume_A3": 17.6, "from_the_nearest_Si_site_A": 1.08, "moment_muB": 0.04}, "levels": {"r²SCAN": {"highest_filled": {"eV": 0.06, "share_near_the_defect": 0.43}, "lowest_empty": {"eV": 0.91, "share_near_the_defect": 0.3}, "cell_moment_muB": 1.0}, "HSE06": {"highest_filled": {"eV": 0.14, "share_near_the_defect": 0.43}, "lowest_empty": {"eV": 1.26, "share_near_the_defect": 0.32}, "cell_moment_muB": 1.0}}, "over_the_lowest_form_eV": {"r²SCAN": 0.0}}, {"form": "B", "N": {"height_A": 1.87, "neighbours_A": {"Si": [1.71, 1.77, 1.78]}, "next_atom_beyond_those_A": 3.05, "Voronoi_volume_A3": 17.3, "from_the_nearest_Si_site_A": 1.02, "moment_muB": 0.05}, "host_atoms_well_off_their_sites": 1, "levels": {"r²SCAN": {"highest_filled": {"eV": 0.0, "share_near_the_defect": 0.45}, "lowest_empty": {"eV": 0.84, "share_near_the_defect": 0.34}, "cell_moment_muB": 1.0}}, "over_the_lowest_form_eV": {"r²SCAN": 0.22}}, {"form": "C", "N": {"height_A": 0.79, "neighbours_A": {"Si": [1.67, 1.69]}, "next_atom_beyond_those_A": 3.09, "Voronoi_volume_A3": 22.9, "from_the_nearest_Si_site_A": 1.41, "moment_muB": 0.43}, "levels": {"r²SCAN": {"highest_filled": {"eV": -0.38, "share_near_the_defect": 0.04}, "lowest_empty": {"eV": 0.14, "share_near_the_defect": 0.56}, "cell_moment_muB": 1.0}}, "over_the_lowest_form_eV": {"r²SCAN": 0.41}}, {"form": "D", "N": {"height_A": 0.13, "neighbours_A": {"Si": [1.65, 1.66]}, "next_atom_beyond_those_A": 3.0, "Voronoi_volume_A3": 25.4, "from_the_nearest_Si_site_A": 1.34, "moment_muB": 0.39}, "levels": {"r²SCAN": {"highest_filled": {"eV": -0.38, "share_near_the_defect": 0.06}, "lowest_empty": {"eV": 0.01, "share_near_the_defect": 0.55}, "cell_moment_muB": 1.0}}, "over_the_lowest_form_eV": {"r²SCAN": 0.59}}, {"form": "E", "N": {"height_A": 1.08, "neighbours_A": {"Si": [1.72, 1.77, 1.78]}, "next_atom_beyond_those_A": 2.94, "Voronoi_volume_A3": 15.7, "from_the_nearest_Si_site_A": 0.99, "moment_muB": 0.04}, "host_atoms_well_off_their_sites": 1, "levels": {"r²SCAN": {"highest_filled": {"eV": 0.11, "share_near_the_defect": 0.42}, "lowest_empty": {"eV": 0.85, "share_near_the_defect": 0.3}, "cell_moment_muB": 1.0}}, "over_the_lowest_form_eV": {"r²SCAN": 0.77}}], "main_hops": [{"hop": 1, "between_forms": ["one that isn't listed", "one that isn't listed"], "atoms_that_move_A": [["N", 1.61]], "N_at_the_top": {"height_A": 2.8, "neighbours_A": {"Si": [1.68, 1.72]}, "next_atom_beyond_those_A": 2.3, "Voronoi_volume_A3": 17.9, "moment_muB": 0.22}, "levels": {"r²SCAN": {"highest_filled": {"eV": -0.25, "share_near_the_defect": 0.47}, "lowest_empty": {"eV": 0.36, "share_near_the_defect": 0.57}, "cell_moment_muB": 1.0}}, "top_over_the_lowest_form_eV": {"r²SCAN": 1.0}}, {"hop": 2, "between_forms": ["one that isn't listed", "one that isn't listed"], "atoms_that_move_A": [["N", 1.45]], "N_at_the_top": {"height_A": 0.51, "neighbours_A": {"Si": [1.68, 1.71]}, "next_atom_beyond_those_A": 2.29, "Voronoi_volume_A3": 21.5, "moment_muB": 0.2}, "levels": {"r²SCAN": {"highest_filled": {"eV": -0.05, "share_near_the_defect": 0.47}, "lowest_empty": {"eV": 0.57, "share_near_the_defect": 0.51}, "cell_moment_muB": 1.0}}, "top_over_the_lowest_form_eV": {"r²SCAN": 1.05}}, {"hop": 3, "between_forms": ["one that isn't listed", "one that isn't listed"], "atoms_that_move_A": [["N", 1.49]], "N_at_the_top": {"height_A": 0.51, "neighbours_A": {"Si": [1.68, 1.71]}, "next_atom_beyond_those_A": 2.28, "Voronoi_volume_A3": 21.6, "moment_muB": 0.2}, "levels": {"r²SCAN": {"highest_filled": {"eV": -0.08, "share_near_the_defect": 0.46}, "lowest_empty": {"eV": 0.53, "share_near_the_defect": 0.51}, "cell_moment_muB": 1.0}, "HSE06": {"highest_filled": {"eV": -0.05, "share_near_the_defect": 0.46}, "lowest_empty": {"eV": 0.92, "share_near_the_defect": 0.5}, "cell_moment_muB": 1.0}}, "top_over_the_lowest_form_eV": {"r²SCAN": 1.05}}, {"hop": 4, "between_forms": ["C", "D"], "atoms_that_move_A": [["N", 1.92]], "N_at_the_top": {"height_A": 0.82, "neighbours_A": {"Si": [1.7, 1.73]}, "next_atom_beyond_those_A": 2.24, "Voronoi_volume_A3": 20.9, "moment_muB": 0.18}, "levels": {"r²SCAN": {"highest_filled": {"eV": -0.29, "share_near_the_defect": 0.25}, "lowest_empty": {"eV": 0.22, "share_near_the_defect": 0.49}, "cell_moment_muB": 1.0}, "HSE06": {"highest_filled": {"eV": -0.29, "share_near_the_defect": 0.24}, "lowest_empty": {"eV": 0.58, "share_near_the_defect": 0.5}, "cell_moment_muB": 1.0}}, "top_over_its_two_ends_eV": {"r²SCAN": [0.65, 0.48]}, "top_over_the_lowest_form_eV": {"r²SCAN": 1.06}}, {"hop": 5, "between_forms": ["B", "one that isn't listed"], "atoms_that_move_A": [["N", 1.38]], "N_at_the_top": {"height_A": 2.38, "neighbours_A": {"Si": [1.69, 1.73]}, "next_atom_beyond_those_A": 2.33, "Voronoi_volume_A3": 20.6, "moment_muB": 0.19}, "levels": {"r²SCAN": {"highest_filled": {"eV": -0.3, "share_near_the_defect": 0.33}, "lowest_empty": {"eV": 0.23, "share_near_the_defect": 0.54}, "cell_moment_muB": 1.0}}, "top_over_the_lowest_form_eV": {"r²SCAN": 1.18}}, {"hop": 6, "between_forms": ["one that isn't listed", "one that isn't listed"], "atoms_that_move_A": [["N", 1.48]], "N_at_the_top": {"height_A": 1.84, "neighbours_A": {"Si": [1.68, 1.71]}, "next_atom_beyond_those_A": 2.29, "Voronoi_volume_A3": 17.8, "moment_muB": 0.24}, "levels": {"r²SCAN": {"highest_filled": {"eV": -0.1, "share_near_the_defect": 0.5}, "lowest_empty": {"eV": 0.51, "share_near_the_defect": 0.55}, "cell_moment_muB": 1.0}}, "top_over_the_lowest_form_eV": {"r²SCAN": 1.21}}, {"hop": 7, "between_forms": ["E", "one that isn't listed"], "atoms_that_move_A": [["N", 1.37]], "N_at_the_top": {"height_A": 0.78, "neighbours_A": {"Si": [1.68, 1.72]}, "next_atom_beyond_those_A": 2.27, "Voronoi_volume_A3": 17.1, "moment_muB": 0.26}, "levels": {"r²SCAN": {"highest_filled": {"eV": -0.14, "share_near_the_defect": 0.51}, "lowest_empty": {"eV": 0.45, "share_near_the_defect": 0.57}, "cell_moment_muB": 1.0}, "HSE06": {"highest_filled": {"eV": -0.13, "share_near_the_defect": 0.5}, "lowest_empty": {"eV": 0.84, "share_near_the_defect": 0.56}, "cell_moment_muB": 1.0}}, "top_over_the_lowest_form_eV": {"r²SCAN": 1.21}}, {"hop": 8, "between_forms": ["B", "E"], "atoms_that_move_A": [["N", 1.17], ["Si", 1.08], ["Si", 1.0]], "N_at_the_top": {"height_A": 1.03, "neighbours_A": {"Si": [1.69, 1.72]}, "next_atom_beyond_those_A": 2.23, "Voronoi_volume_A3": 18.5, "moment_muB": 0.23}, "levels": {"r²SCAN": {"highest_filled": {"eV": -0.07, "share_near_the_defect": 0.53}, "lowest_empty": {"eV": 0.53, "share_near_the_defect": 0.57}, "cell_moment_muB": 1.0}, "HSE06": {"highest_filled": {"eV": -0.06, "share_near_the_defect": 0.52}, "lowest_empty": {"eV": 0.92, "share_near_the_defect": 0.57}, "cell_moment_muB": 1.0}}, "top_over_its_two_ends_eV": {"r²SCAN": [1.02, 0.48]}, "top_over_the_lowest_form_eV": {"r²SCAN": 1.24}}], "lowest_route_along_[1-10]": {"hops_in_a_repeat": 20, "repeat_A": {"[1-10]": 7.7, "[11-1]": 0.0}, "highest_hop": 4, "migration_barrier_eV": {"r²SCAN": 1.06, "HSE06": 1.17, "DD-PBE0": 1.04, "PBEsol": 1.0}}, "lowest_route_along_[11-1]": {"hops_in_a_repeat": 18, "repeat_A": {"[1-10]": 3.85, "[11-1]": 9.43}, "highest_hop": 8, "migration_barrier_eV": {"r²SCAN": 1.24, "HSE06": 1.33, "DD-PBE0": 1.19, "PBEsol": 1.13}}}], "result": {"in the perfect crystal": {"migration_barrier_eV": {"r²SCAN": 0.55, "HSE06": 0.63, "DD-PBE0": 0.55, "PBEsol": 0.6}}, "along [1-10]": {"migration_barrier_eV": {"r²SCAN": 1.06, "HSE06": 1.17, "DD-PBE0": 1.04, "PBEsol": 1.0}}, "along [11-1]": {"migration_barrier_eV": {"r²SCAN": 1.24, "HSE06": 1.33, "DD-PBE0": 1.19, "PBEsol": 1.13}}, "segregation_energy_eV_negative_if_bound": {"r²SCAN": -0.72, "HSE06": -0.76, "DD-PBE0": -0.69, "PBEsol": -0.55}, "easiest_top_over_the_lowest_state_in_the_perfect_crystal_eV": {"r²SCAN": 0.34, "HSE06": 0.41, "DD-PBE0": 0.34, "PBEsol": 0.44}, "easiest_direction_less_the_perfect_crystal_eV": {"r²SCAN": 0.51, "HSE06": 0.53, "DD-PBE0": 0.49, "PBEsol": 0.4}, "agreement": "The methods agree on the sign. In r²SCAN, HSE06, DD-PBE0 and PBEsol the migration barrier is higher along the boundary. They span 0.13 eV, or 25% of the largest.", "with_the_segregation_energy_counted": {"about": "That difference plus the segregation energy is the change in the activation energy of the flux that this defect carries, while it's dilute and in equilibrium with the perfect crystal. A strongly bound one soon fills its sites, and then gains less. Another defect may carry more.", "easiest_direction_less_the_perfect_crystal_eV": {"r²SCAN": -0.21, "HSE06": -0.22, "DD-PBE0": -0.2, "PBEsol": -0.15}, "agreement": "The methods agree on the sign. In r²SCAN, HSE06, DD-PBE0 and PBEsol that flux has a lower activation energy along the boundary. They span 0.07 eV, or 32% of the largest."}, "log10_rates": {"about": "The common logarithm of (kT/h) exp(−E/kT), per second, with that migration barrier as E. The prefactor is assumed, and entropies and correlation are left out, so it may be off by a few powers of ten. It's for a defect that is already there.", "at_400_C": {"easiest direction": {"r²SCAN": 5.2, "HSE06": 4.4, "DD-PBE0": 5.4, "PBEsol": 5.7, "spread": 1.3}, "perfect crystal": {"r²SCAN": 9.0, "HSE06": 8.4, "DD-PBE0": 9.0, "PBEsol": 8.7, "spread": 0.6}}, "at_1000_C": {"easiest direction": {"r²SCAN": 9.2, "HSE06": 8.8, "DD-PBE0": 9.3, "PBEsol": 9.5, "spread": 0.7}, "perfect crystal": {"r²SCAN": 11.2, "HSE06": 10.9, "DD-PBE0": 11.2, "PBEsol": 11.0, "spread": 0.3}}}}, "structures": {"of": "N as an interstitial, or on a site beside an interstitial Si atom, at the boundary, relaxed in r²SCAN", "cell_A": [[11.549, 9.4297, 0.0], [-3.8497, 9.4297, 0.0], [0.0, 0.0, 31.8957]], "boundary_at_z_A": 15.95, "symbols": "Si Si Si Si Si Si Si Si Si Si Si Si Si Si Si Si Si Si Si Si Si Si Si Si Si Si Si Si Si Si Si Si Si Si Si Si Si Si Si Si Si Si Si Si Si Si Si Si Si Si Si Si Si Si Si Si Si Si Si Si Si Si Si Si Si Si Si Si Si Si Si Si Si Si Si Si Si Si Si Si Si Si Si Si Si Si Si Si Si Si Si Si Si Si Si Si Si Si Si Si Si Si Si Si Si Si Si Si Si Si Si Si Si Si Si Si Si Si Si Si Si Si Si Si Si Si Si Si Si Si Si Si Si Si Si Si Si Si Si Si Si Si Si Si Si Si Si Si Si Si Si Si Si Si Si Si Si Si Si Si Si Si Si Si Si Si Si Si Si Si Si Si Si Si Si Si Si Si Si Si Si Si Si Si Si Si Si Si Si Si Si Si Si Si Si Si Si Si Si Si Si Si Si Si Si Si Si Si Si Si Si Si Si Si Si Si Si Si Si Si Si Si Si Si N", "lowest_form_A": [[4.71, 0.81, 0.08], [1.07, 0.82, 0.08], [6.74, 2.03, 0.44], [2.89, 2.27, 0.5], [4.88, 6.32, 1.68], [8.6, 6.32, 1.68], [5.51, 8.61, 1.72], [7.97, 8.61, 1.73], [6.74, 3.99, 31.01], [2.89, 4.15, 31.02], [4.86, 5.39, 31.42], [8.62, 5.39, 31.42], [8.56, 10.24, 0.08], [4.92, 10.25, 0.08], [10.59, 11.46, 0.44], [6.74, 11.7, 0.5], [8.73, 15.75, 1.68], [12.44, 15.75, 1.68], [9.36, 18.04, 1.72], [11.82, 18.04, 1.73], [10.59, 13.42, 31.01], [6.74, 13.58, 31.02], [8.71, 14.82, 31.42], [12.47, 14.82, 31.42], [6.74, 2.98, 2.67], [2.9, 3.17, 2.69], [2.89, 5.57, 2.73], [6.74, 5.37, 2.77], [0.99, 2.32, 3.81], [4.79, 2.32, 3.82], [4.9, 9.4, 3.86], [8.59, 9.39, 3.88], [10.6, 8.61, 4.9], [2.9, 6.26, 4.98], [6.74, 6.2, 4.99], [6.73, 8.57, 5.08], [8.67, 3.1, 6.03], [4.82, 3.09, 6.04], [8.67, 5.45, 6.1], [4.81, 5.44, 6.1], [6.75, 2.31, 7.13], [2.89, 2.29, 7.14], [10.62, 9.37, 7.17], [6.73, 9.36, 7.28], [8.7, 8.57, 8.3], [8.67, 6.22, 8.32], [4.82, 6.21, 8.33], [4.8, 8.56, 8.38], [6.76, 3.09, 9.35], [2.89, 3.07, 9.34], [6.75, 5.45, 9.46], [2.89, 5.44, 9.46], [4.83, 2.25, 10.37], [0.98, 2.22, 10.42], [8.69, 9.35, 10.51], [4.82, 9.32, 10.65], [6.76, 6.24, 11.72], [2.88, 6.23, 11.7], [6.82, 8.61, 11.76], [10.53, 8.62, 11.78], [4.81, 3.11, 12.52], [8.68, 2.96, 12.6], [4.81, 5.42, 12.75], [8.67, 5.32, 12.74], [2.98, 2.3, 13.74], [6.68, 2.36, 13.72], [3.63, 0.02, 13.82], [6.09, 0.07, 13.89], [4.8, 5.27, 15.11], [8.68, 5.25, 15.07], [6.73, 3.96, 15.48], [2.95, 3.77, 15.61], [6.86, 8.57, 16.03], [10.5, 8.61, 16.03], [4.87, 7.28, 16.37], [8.69, 7.14, 16.44], [6.69, 3.08, 17.64], [2.84, 3.08, 17.92], [6.25, 0.74, 17.6], [3.96, 0.66, 17.12], [4.82, 6.42, 18.62], [8.66, 6.26, 18.65], [8.66, 3.87, 18.7], [4.83, 4.04, 18.76], [10.55, 7.13, 19.76], [6.76, 7.11, 19.78], [6.66, 0.03, 19.82], [2.84, 0.37, 19.8], [0.85, 0.9, 20.94], [8.65, 3.18, 20.94], [4.83, 3.26, 20.98], [4.81, 0.9, 21.0], [2.87, 6.35, 21.98], [6.74, 6.36, 22.0], [2.86, 4.0, 22.05], [6.76, 4.01, 22.08], [4.8, 7.12, 23.09], [8.67, 7.15, 23.09], [0.9, 0.09, 23.17], [4.82, 0.08, 23.21], [2.86, 0.86, 24.25], [2.87, 3.21, 24.27], [6.74, 3.22, 24.3], [6.74, 0.87, 24.34], [4.79, 6.33, 25.29], [8.67, 6.34, 25.3], [4.79, 3.96, 25.4], [8.67, 3.97, 25.42], [6.73, 7.14, 26.32], [10.58, 7.2, 26.36], [2.87, 0.06, 26.45], [6.74, 0.09, 26.6], [4.77, 3.15, 27.64], [8.69, 3.15, 27.65], [4.73, 0.79, 27.71], [1.03, 0.8, 27.73], [6.73, 6.25, 28.44], [2.88, 6.44, 28.54], [6.73, 3.93, 28.66], [2.88, 4.08, 28.68], [8.58, 7.0, 29.67], [4.88, 7.0, 29.67], [7.96, 9.29, 29.87], [5.5, 9.29, 29.87], [10.59, 12.41, 2.67], [6.74, 12.6, 2.69], [6.74, 15.0, 2.74], [10.59, 14.79, 2.77], [4.84, 11.75, 3.81], [8.64, 11.75, 3.82], [8.74, 18.82, 3.86], [12.44, 18.82, 3.88], [14.45, 18.04, 4.9], [6.75, 15.68, 4.98], [10.59, 15.63, 4.99], [10.58, 18.0, 5.08], [12.52, 12.52, 6.02], [8.67, 12.52, 6.04], [12.53, 14.87, 6.09], [8.66, 14.87, 6.1], [10.61, 11.73, 7.13], [6.74, 11.72, 7.14], [14.47, 18.81, 7.16], [10.58, 18.79, 7.28], [12.56, 17.99, 8.26], [12.53, 15.64, 8.31], [8.67, 15.63, 8.34], [8.65, 17.98, 8.38], [10.62, 12.5, 9.34], [6.73, 12.51, 9.34], [10.62, 14.87, 9.45], [6.74, 14.88, 9.45], [8.67, 11.7, 10.37], [4.82, 11.66, 10.41], [12.56, 18.77, 10.46], [8.67, 18.74, 10.64], [10.65, 15.65, 11.69], [6.72, 15.68, 11.69], [10.7, 18.01, 11.68], [14.39, 18.02, 11.75], [8.67, 12.58, 12.49], [12.54, 12.36, 12.61], [8.68, 14.9, 12.7], [12.55, 14.71, 12.76], [6.82, 11.82, 13.72], [10.52, 11.82, 13.72], [7.44, 9.53, 13.91], [9.9, 9.54, 13.92], [8.67, 14.82, 15.05], [12.6, 14.55, 15.1], [10.56, 13.43, 15.48], [6.79, 13.43, 15.47], [10.77, 17.8, 15.85], [14.44, 17.94, 15.97], [8.66, 16.79, 16.36], [12.62, 16.47, 16.39], [10.5, 12.56, 17.64], [6.8, 12.54, 17.64], [9.89, 10.25, 17.68], [7.42, 10.24, 17.68], [8.66, 15.91, 18.61], [12.47, 15.79, 18.65], [12.4, 13.41, 18.77], [8.65, 13.52, 18.73], [14.41, 16.54, 19.76], [10.57, 16.79, 19.68], [10.48, 9.48, 19.83], [6.8, 9.47, 19.84], [4.79, 10.25, 20.87], [12.44, 12.68, 21.0], [8.65, 12.68, 20.95], [8.65, 10.31, 21.04], [6.72, 15.78, 21.98], [10.56, 15.92, 21.92], [6.72, 13.43, 22.05], [10.54, 13.54, 22.06], [8.63, 16.59, 23.08], [12.5, 16.59, 23.08], [4.78, 9.48, 23.13], [8.67, 9.51, 23.24], [6.7, 10.29, 24.26], [6.72, 12.64, 24.27], [10.56, 12.7, 24.28], [10.57, 10.34, 24.36], [8.64, 15.78, 25.28], [12.51, 15.78, 25.28], [8.63, 13.41, 25.41], [12.51, 13.41, 25.41], [10.58, 16.58, 26.32], [14.43, 16.61, 26.36], [6.71, 9.49, 26.46], [10.58, 9.54, 26.62], [8.62, 12.59, 27.64], [12.54, 12.59, 27.64], [8.57, 10.22, 27.72], [4.87, 10.22, 27.73], [10.58, 15.68, 28.44], [6.73, 15.88, 28.54], [10.58, 13.36, 28.66], [6.73, 13.52, 28.68], [12.43, 16.43, 29.67], [8.74, 16.44, 29.67], [11.82, 18.72, 29.86], [9.35, 18.73, 29.87], [2.88, 1.34, 18.31]], "top_of_the_easiest_route_A": [[4.71, 0.81, 0.08], [1.07, 0.82, 0.08], [6.74, 2.03, 0.44], [2.89, 2.27, 0.5], [4.88, 6.32, 1.68], [8.6, 6.32, 1.68], [5.51, 8.61, 1.72], [7.97, 8.61, 1.73], [6.74, 3.99, 31.01], [2.89, 4.15, 31.02], [4.86, 5.39, 31.42], [8.62, 5.39, 31.42], [8.56, 10.24, 0.08], [4.92, 10.25, 0.08], [10.59, 11.46, 0.44], [6.74, 11.7, 0.5], [8.73, 15.75, 1.68], [12.44, 15.75, 1.68], [9.36, 18.04, 1.72], [11.82, 18.04, 1.73], [10.59, 13.42, 31.01], [6.74, 13.58, 31.02], [8.71, 14.82, 31.42], [12.47, 14.82, 31.42], [6.73, 2.99, 2.67], [2.89, 3.18, 2.69], [2.89, 5.58, 2.73], [6.74, 5.37, 2.77], [0.98, 2.33, 3.81], [4.78, 2.33, 3.82], [4.88, 9.41, 3.86], [8.57, 9.4, 3.88], [10.58, 8.63, 4.9], [2.88, 6.28, 4.97], [6.72, 6.22, 4.99], [6.72, 8.59, 5.07], [8.65, 3.12, 6.02], [4.8, 3.11, 6.04], [8.66, 5.47, 6.09], [4.79, 5.46, 6.1], [6.74, 2.34, 7.12], [2.87, 2.32, 7.13], [10.59, 9.4, 7.16], [6.71, 9.39, 7.27], [8.67, 8.6, 8.29], [8.65, 6.25, 8.31], [4.79, 6.24, 8.33], [4.78, 8.59, 8.37], [6.74, 3.12, 9.33], [2.86, 3.11, 9.33], [6.73, 5.49, 9.45], [2.87, 5.48, 9.45], [4.8, 2.31, 10.36], [0.94, 2.26, 10.4], [8.65, 9.39, 10.5], [4.79, 9.37, 10.62], [6.75, 6.29, 11.69], [2.85, 6.28, 11.69], [6.79, 8.66, 11.75], [10.49, 8.65, 11.77], [4.81, 3.2, 12.5], [8.64, 3.0, 12.6], [4.8, 5.52, 12.75], [8.64, 5.36, 12.74], [2.95, 2.43, 13.71], [6.65, 2.41, 13.73], [3.53, 0.13, 13.86], [5.96, 0.13, 13.73], [4.82, 5.45, 15.12], [8.65, 5.28, 15.08], [6.7, 4.0, 15.51], [2.94, 4.02, 15.48], [6.83, 8.65, 16.04], [10.46, 8.61, 16.03], [4.78, 7.53, 16.49], [8.64, 7.16, 16.45], [6.72, 3.16, 17.69], [3.02, 3.06, 17.62], [6.33, 0.82, 17.83], [3.76, 0.78, 17.65], [4.82, 6.46, 18.65], [8.69, 6.28, 18.66], [8.71, 3.9, 18.72], [4.83, 4.07, 18.74], [10.59, 7.12, 19.77], [6.78, 7.11, 19.79], [6.7, 0.04, 19.97], [3.03, 0.03, 19.81], [1.0, 0.8, 20.84], [8.69, 3.17, 20.96], [4.83, 3.23, 20.96], [4.83, 0.86, 21.08], [2.9, 6.32, 21.99], [6.76, 6.33, 22.0], [2.89, 3.97, 22.06], [6.77, 3.98, 22.07], [4.82, 7.1, 23.09], [8.69, 7.12, 23.09], [0.97, 0.03, 23.11], [4.84, 0.05, 23.27], [2.87, 0.83, 24.27], [2.89, 3.18, 24.27], [6.76, 3.19, 24.29], [6.78, 0.84, 24.36], [4.81, 6.31, 25.3], [8.69, 6.32, 25.29], [4.82, 3.94, 25.4], [8.69, 3.95, 25.41], [6.75, 7.12, 26.32], [10.6, 7.16, 26.36], [2.88, 0.04, 26.47], [6.76, 0.07, 26.62], [4.79, 3.14, 27.64], [8.71, 3.14, 27.65], [4.75, 0.77, 27.71], [1.04, 0.77, 27.74], [6.75, 6.24, 28.44], [2.9, 6.43, 28.55], [6.75, 3.92, 28.66], [2.9, 4.07, 28.68], [8.6, 7.0, 29.67], [4.9, 7.0, 29.67], [7.98, 9.29, 29.87], [5.52, 9.29, 29.88], [10.58, 12.42, 2.67], [6.74, 12.61, 2.69], [6.74, 15.0, 2.73], [10.58, 14.8, 2.77], [4.83, 11.76, 3.81], [8.63, 11.76, 3.82], [8.73, 18.84, 3.85], [12.42, 18.84, 3.88], [14.44, 18.06, 4.89], [6.73, 15.7, 4.97], [10.57, 15.65, 4.99], [10.56, 18.02, 5.06], [12.5, 12.54, 6.02], [8.65, 12.54, 6.04], [12.51, 14.9, 6.08], [8.64, 14.89, 6.1], [10.58, 11.76, 7.12], [6.71, 11.75, 7.13], [14.44, 18.84, 7.16], [10.54, 18.82, 7.25], [12.5, 18.03, 8.24], [12.5, 15.68, 8.3], [8.64, 15.67, 8.32], [8.62, 18.02, 8.38], [10.59, 12.55, 9.33], [6.71, 12.55, 9.34], [10.58, 14.92, 9.43], [6.71, 14.91, 9.45], [8.65, 11.74, 10.36], [4.79, 11.7, 10.41], [12.48, 18.82, 10.44], [8.62, 18.79, 10.63], [10.6, 15.72, 11.67], [6.69, 15.71, 11.69], [10.63, 18.08, 11.71], [14.33, 18.07, 11.65], [8.64, 12.62, 12.48], [12.49, 12.42, 12.59], [8.65, 14.94, 12.71], [12.49, 14.78, 12.72], [6.8, 11.87, 13.72], [10.49, 11.84, 13.7], [7.41, 9.57, 13.91], [9.87, 9.56, 13.92], [8.66, 14.87, 15.06], [12.48, 14.64, 15.06], [10.51, 13.42, 15.46], [6.78, 13.47, 15.48], [10.7, 18.05, 16.01], [14.26, 17.77, 15.64], [8.66, 16.84, 16.39], [12.44, 16.51, 16.4], [10.54, 12.54, 17.63], [6.83, 12.56, 17.64], [9.9, 10.25, 17.68], [7.44, 10.26, 17.69], [8.69, 15.88, 18.62], [12.55, 15.68, 18.63], [12.56, 13.26, 18.67], [8.69, 13.5, 18.73], [14.42, 16.55, 19.79], [10.65, 16.53, 19.76], [10.54, 9.47, 19.82], [6.84, 9.47, 19.85], [4.86, 10.25, 20.93], [12.54, 12.59, 20.92], [8.69, 12.65, 20.94], [8.71, 10.28, 21.04], [6.76, 15.76, 21.98], [10.62, 15.75, 21.99], [6.76, 13.4, 22.06], [10.62, 13.4, 22.05], [8.68, 16.53, 23.08], [12.53, 16.55, 23.1], [4.83, 9.46, 23.17], [8.71, 9.48, 23.24], [6.75, 10.26, 24.27], [6.75, 12.61, 24.27], [10.61, 12.62, 24.28], [10.64, 10.27, 24.34], [8.66, 15.74, 25.29], [12.54, 15.74, 25.3], [8.67, 13.37, 25.4], [12.53, 13.38, 25.41], [10.6, 16.56, 26.32], [14.45, 16.6, 26.37], [6.74, 9.47, 26.47], [10.61, 9.5, 26.61], [8.64, 12.57, 27.64], [12.55, 12.57, 27.65], [8.61, 10.2, 27.72], [4.9, 10.2, 27.74], [10.59, 15.67, 28.44], [6.75, 15.86, 28.55], [10.6, 13.35, 28.66], [6.75, 13.5, 28.68], [12.44, 16.43, 29.67], [8.75, 16.43, 29.67], [11.82, 18.72, 29.87], [9.36, 18.72, 29.88], [7.35, -0.09, 16.76]]}, "run_times": ["search for forms and paths on the learned potential PET-MAD (225 atoms): 14,372 s on 16 vCPUs (AMD EPYC 9755).", "r²SCAN relaxations of forms, paths and saddles in the DFT code, 26 runs (225 atoms): 19 to 320 s each on one H100.", "search for forms and paths on the learned potential PET-MAD, 21 runs (217 to 225 atoms): 2 to 10,014 s each on 8 vCPUs (AMD EPYC 9755).", "force constants on the learned potential PET-MAD, from which DFT's optimiser starts, 9 runs (225 atoms): 72 to 330 s each on 8 vCPUs (AMD EPYC 9755).", "r²SCAN single point, with a search for lower electronic states, in the DFT code, 17 runs (216 to 225 atoms): 17 to 46 s each on one H100.", "HSE06 stresses of the perfect crystal, for its lattice, in the DFT code (2 atoms): 7 s on 16 vCPUs (AMD EPYC).", "HSE06 single point, with a search for lower electronic states, in the DFT code, 8 runs (217 to 225 atoms): 43 to 65 s each on one H100.", "r²SCAN electronic permittivity of the perfect crystal (2 atoms): 3 s on 16 vCPUs (AMD EPYC).", "DD-PBE0 stresses of the perfect crystal, for its lattice, in the DFT code (2 atoms): 12 s on 16 vCPUs (AMD EPYC).", "DD-PBE0 single point, with a search for lower electronic states, in the DFT code, 8 runs (217 to 225 atoms): 55 to 75 s each on one H100.", "PBEsol stresses of the perfect crystal, for its lattice, in the DFT code (2 atoms): 3 s on 16 vCPUs (AMD EPYC).", "PBEsol single point, with a search for lower electronic states, in the DFT code, 7 runs (217 to 225 atoms): 20 to 33 s each on one H100.", "r²SCAN single point, with a search for lower electronic states, in the DFT code (224 atoms): 335 s on 16 vCPUs (Intel Xeon 6975P-C).", "PBEsol single point, with a search for lower electronic states, in the DFT code (224 atoms): 374 s on 16 vCPUs (AMD EPYC 9755).", "r²SCAN band edges of the perfect crystal (2 atoms): 3 s on 16 vCPUs (AMD EPYC).", "HSE06 band edges of the perfect crystal (2 atoms): 5 s on 16 vCPUs (AMD EPYC).", "DD-PBE0 band edges of the perfect crystal (2 atoms): 6 s on 16 vCPUs (AMD EPYC).", "PBEsol band edges of the perfect crystal (2 atoms): 3 s on 16 vCPUs (AMD EPYC).", "r²SCAN relaxations of forms, paths and saddles in the DFT code, 17 runs (217 atoms): 377 to 4,422 s each on 16 vCPUs (AMD EPYC 9755, Intel Xeon Platinum 8259CL).", "HSE06 single point, with a search for lower electronic states, in the DFT code (216 atoms): 42 s on one H200.", "DD-PBE0 single point, with a search for lower electronic states, in the DFT code (216 atoms): 49 s on one H200.", "PBEsol single point, with a search for lower electronic states, in the DFT code (216 atoms): 14 s on one H200."]}